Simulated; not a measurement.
{"formula": "AgIO3", "space_group": "Pbca", "property": "each d shell's own U and V, and the gap and moments with them", "method": {"name": "linear response for U and V in r²SCAN, starting from the crystal as relaxed in r²SCAN+rVV10", "program": "dft", "settings": {"element": "Ag"}, "run_in": "r²SCAN+U+V", "as_run": ["Linear response in the DFT code, in r²SCAN, gives this crystal no U. Ag has a full d shell, with every orbital at least 98% filled, and a full shell barely responds to a shift of its levels, so that a U from it would mean nothing."], "in_general": "U, the repulsion within a d shell, and V, that with the ligands' p shells, come from their occupations' response to shifted levels, self-consistently in r²SCAN, on the ground state's structure and magnetic order. A U belongs to its functional and orbitals, here the 2+ ions'. Gaps missed measured ones by 0.4 eV on average in chlorides, bromides and chalcogenides, and 1 in oxides. MnF₂'s is over 3 eV too narrow. The DFT code calculates the states, their responses and each U and V. Our own scripts take means, gaps and orbitals' shares from its outputs, and the middle of any V that it gives only as a range."}, "structure": {"cell": {"a": 5.367, "b": 7.411, "c": 15.127}, "sites": [["Ag", "8c", 0.2399, 0.1543, 0.2109], ["I", "8c", 0.2243, 0.5969, 0.9189], ["O", "8c", 0.0133, 0.7099, 0.4137], ["O", "8c", 0.0164, 0.5778, 0.0878], ["O", "8c", 0.1719, 0.0968, 0.8037]], "relaxed_in": "r²SCAN+rVV10", "starting_structure": "a calculated one from the Materials Project"}, "values": {"mean_U_by_linear_response_in_r²SCAN_in_eV": null, "mean_V_to_the_ligands_by_linear_response_in_r²SCAN_in_eV": null, "band_gap_by_r²SCAN+U+V_in_eV": null, "band_gap_by_r²SCAN+U_with_its_own_U_and_no_V_in_eV": null, "largest_moment_of_an_atom_by_r²SCAN+U+V_in_μB": null}, "notes_on_the_results": {"notes": ["Linear response in the DFT code, in r²SCAN, gives this crystal no U. Ag has a full d shell, with every orbital at least 98% filled, and a full shell barely responds to a shift of its levels, so that a U from it would mean nothing."]}, "run_times": {"this_calculation": ["r²SCAN+U+V ground state (40 atoms, 4 k-points): 15 s on 60 vCPUs (AMD EPYC)."]}}